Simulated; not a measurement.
{"step": "Al(CH3CH(CH2)CH3)I* → AlI* + CH3CH(CH2)CH3*", "abbreviations": {"CH3CH(CH2)CH3": "isobutyl, C4H9"}, "face": "Al₃Ti(110)", "about": "Part of a network of reactions for the thermal atomic layer deposition of Al3Ti on itself. The slab was cut from the crystal at rev-vdW-DF2's lattice (a = 3.833, c = 8.610 Å), and is 8.1 Å thick, with its lowest 57% of atoms held and Al outermost. In rev-vdW-DF2 it had the lowest surface energy of 23 endings of 9 low-index faces that aren't polar, each in its smallest cell, at chemical potentials midway between those of the film's equilibria with its two neighbouring solids. In rev-vdW-DF2's tests of this slab with Cl, CO and an adatom, a finer k-mesh than the energies' moved an energy of adsorption by up to 0.03 eV (1.9%), a wider cell (where the site was the same) by 0.007 eV (0.5%), and more held layers by 0.07 eV (4.5%), where the percentages are of those energies' mean size.", "method": "Plane-wave PAW DFT in our DFT code. rev-vdW-DF2 made the structures and vibrations, from starts that learned potentials proposed, and r²SCAN+rVV10, optB88-vdW and RPBE are single points on those structures. optB88-vdW is close kin to rev-vdW-DF2, so their agreement shows little, and RPBE has no dispersion, so it binds large fragments too weakly. A star marks what is adsorbed. Each fragment is alone in its cell on a clean face, where a film that grows is crowded and rough. Energies are electronic, with no zero-point energy unless they say so. The slab is Al66Ti18, with its lowest 48 atoms held, in a cell of 1.40 nm² by 27.5 Å, with a dipole correction. Its k-mesh is 2×2 shifted for structures and 3×3 shifted for energies, which are extrapolated from a Gaussian smearing of 0.2 eV. Each energy had a search for lower electronic states. rev-vdW-DF2's also tested for a magnet, and the other methods have spin only where it found one. Wavenumbers are with the slab held still, so by the reduced mass the stretch of a bond to one of its atoms is too low, by up to about half where that atom is much the lighter. Reactants and products are each at their lowest found, and apart, from runs that aren't among those timed here. Atoms count as bonded within 1.22 times the sum of their covalent radii plus 0.1 Å, and hollows of different stacking aren't told apart.", "search": "The learned potential PET-MAD began 18 scans and 40 guesses with the bonds half made, and refined the lowest, which it also tried at 24 other places. Another learned potential climbed from 32 copies of the lowest tops. DFT tried 4 of the lowest paths, and a lower one may exist. Moves between sites and conformers are taken to be faster than the step. One calculator jumped between all these structures, which is the likely cause of any warning on its trajectory's energy.", "known_errors": ["Against 15 barriers of small molecules on Ru, Rh, Ir and NiAl, derived from measurements (three are those of functionals that match molecular beams, one of them RPBE), the mean absolute error was 0.41 eV (46% of the mean size) in rev-vdW-DF2, 0.50 (55%) in r²SCAN+rVV10, 0.35 (39%) in optB88-vdW and 0.16 (18%) in RPBE. On average rev-vdW-DF2 put the 7 from the gas 0.56 eV (77%) too low, the 5 splittings on the surface 0.29 eV (31%) too low and the 3 recombinations 0.28 eV (22%) too high. In rev-vdW-DF2, 29 differences between them of over 0.2 eV (0.87 on average) were 58% off, and 86% had the right sign. So rev-vdW-DF2 missed our pass mark (0.2 eV and 25%, with differences under 50% off and 85% right in sign). RPBE met it. Trends between faces are barely tested. No measured case had a halogen, a precursor or a large ligand, or was on Mo or a silicide.", "In all 26 whole reactions that were checked against tabulated enthalpies (of metal halides, carbonyls and RuO₄), all four methods put the way from the gaseous precursor to the film too far uphill, by a mean 1.6 to 1.9 eV a molecule (47% to 57% of the mean size). Their spread doesn't show this error, and how it's shared among the steps is unknown.", "A random 162 steps were searched again on PET-MAD alone, about three times as hard and from another seed. In rev-vdW-DF2 its top was over 0.1 eV lower (about 14% of a typical barrier) in 24, and that much higher in 11. Only 10 of the lower ones were converged saddles that lead to the products, and those were at most 0.5 eV lower.", "As a test of the program alone, VASP made r²SCAN+rVV10 single points on the same structures for 1099 steps of smaller fragments without spin. Its barriers differed from our DFT code's by a mean 0.004 eV (0.6% of their mean size), and by at most 0.03."], "outcome": "The top is a saddle that was converged on DFT's forces, with a negative curvature along its mode. DFT relaxations from its two sides gave the structures before and after it. Those could stop at 0.05 eV/Å, so either may be a shelf and no true minimum.", "top_above_the_reactants_eV": {"rev-vdW-DF2": 0.49, "r²SCAN+rVV10": 0.51, "optB88-vdW": 0.49, "RPBE": 0.55, "range": "0.06 eV, 12% of their mean size (0.02 eV without RPBE)"}, "reaction_energy_eV": {"rev-vdW-DF2": 0.5, "r²SCAN+rVV10": 0.55, "optB88-vdW": 0.49, "RPBE": 0.36, "range": "0.19 eV, 40% of their mean size (0.06 eV without RPBE)", "signs": "agree"}, "rates": {"about": "By transition-state theory, at kT/h over the highest in free energy of the top and the two sides, with no tunnelling, diffusion or count of equivalent paths. Where two fragments meet, a constant is per site, and is to be multiplied by both coverages. The adsorbate's atoms vibrate harmonically on a rigid slab, with imaginary modes and those under 50 cm⁻¹ raised to that, which understates the entropy of what is loosely bound.", "°C": [200, 300, 400], "forward": {"rev-vdW-DF2_zero_point_change_to_the_top_eV": -0.01, "rev-vdW-DF2_prefactor_over_the_top_at_300_°C_per_s": "1.5e+12", "log10_rate_constant_per_s": {"rev-vdW-DF2": [7.1, 8.0, 8.6], "r²SCAN+rVV10": [6.9, 7.8, 8.5], "optB88-vdW": [7.1, 8.0, 8.6], "RPBE": [6.4, 7.4, 8.2], "range": [0.7, 0.6, 0.4], "range_without_RPBE": [0.2, 0.2, 0.1]}}, "backward": {"rev-vdW-DF2_zero_point_change_to_the_top_eV": -0.01, "rev-vdW-DF2_prefactor_over_the_top_at_300_°C_per_s": "1.0e+12", "log10_rate_constant_per_s": {"rev-vdW-DF2": [12.2, 12.2, 12.2], "r²SCAN+rVV10": [12.4, 12.4, 12.3], "optB88-vdW": [12.1, 12.1, 12.1], "RPBE": [10.0, 10.4, 10.6], "range": [2.4, 2.0, 1.7], "range_without_RPBE": [0.3, 0.3, 0.2]}}}, "in_rev-vdW-DF2": {"apart": {"Al(CH3CH(CH2)CH3)I*": "Al to 4 Al and 1 Ti; I to 1 Al", "AlI*": "Al to 4 Al and 1 Ti", "CH3CH(CH2)CH3*": "C to 1 Al"}, "along_the_path": {"before": {"eV_against_the_top_on_the_structures_mesh": -0.44, "parting_Al1–C2_Å": 2.0, "bonded": "Al to 4 Al and 1 Ti; I to 1 Al"}, "top": {"eV_against_the_top_on_the_structures_mesh": 0.0, "parting_Al1–C2_Å": 2.73, "bonded": "Al to 4 Al and 1 Ti; C to 1 Al"}, "after": {"eV_against_the_top_on_the_structures_mesh": -0.02, "parting_Al1–C2_Å": 3.2, "bonded": "Al to 4 Al and 1 Ti; C to 1 Al"}}, "at_the_top": {"bonds_to_the_slab_Å": {"Al1–Ti(s)": [2.53], "Al1–Al(s)": [2.82, 2.82, 2.9, 2.93], "C2–Al(s)": [2.08]}, "own_bonds_Å": {"C2–C5": 1.54, "C5–C7": 1.53, "C5–C11": 1.53, "Al1–I15": 2.55}, "bader_charge_e": -0.94, "bader_charges_e": {"Al1": 0.53, "C2": -0.7, "C5": 0.08, "C7": 0.01, "C11": 0.02, "I15": -0.68}, "work_function_eV": {"clean": 4.3, "with_it": 4.32}, "d_band_centre_of_the_bonded_atoms_when_clean_eV": 1.23, "largest_move_of_a_slab_atom_Å": 0.33, "wavenumbers_cm-1": "44i 17 26 45 70 82 97 134 141 191 225 232 270 366 375 399 519 565 800 899 925 941 962 1036 1142 1149 1172 1284 1305 1343 1363 1381 1423 1433 1444 1450 2801 2839 2874 2912 2929 2972 2990 2995 3007", "structure_Å": "Al1 0.00 0.00 1.22; C2 -1.54 1.95 2.37; H3 -1.67 0.89 2.70; H4 -2.54 2.37 2.58; C5 -0.52 2.65 3.28; H6 0.50 2.26 3.06; C7 -0.49 4.15 3.04; H8 -1.49 4.59 3.21; H9 -0.19 4.39 2.00; H10 0.22 4.65 3.72; C11 -0.82 2.35 4.76; H12 -0.81 1.27 4.96; H13 -1.81 2.74 5.03; H14 -0.07 2.82 5.42; I15 0.95 -1.00 3.37; Ti(s) -0.05 -0.06 -1.30; Al(s) -1.46 -2.22 -0.02; Al(s) 1.33 2.14 -0.05; Al(s) 1.33 -2.24 -0.04; Al(s) -1.49 2.21 0.30"}}, "notes": ["In r²SCAN+rVV10 the top lies below the reactants or the products, so the barrier is only the rise to the higher of those."], "run_times": ["a search for a fragment's poses with the learned potential PET-MAD (99 atoms): 783 s on 16 vCPUs (AMD EPYC).", "a search for a step's saddles with the learned potential PET-MAD (99 atoms): 1,763 s on 16 vCPUs (AMD EPYC).", "rev-vdW-DF2 search for a saddle and its ends in our DFT code, with the learned potential PET-MAD choosing the steps, 2 runs (99 atoms): 324 to 697 s each on 16 vCPUs (AMD EPYC).", "rev-vdW-DF2 relaxation of a slab in our DFT code (84 atoms): 22 s on 16 vCPUs (AMD EPYC).", "rev-vdW-DF2 single point on a slab in our DFT code, with a search for lower electronic states, 3 runs (84 to 99 atoms): 15 to 220 s each on 16 vCPUs (AMD EPYC).", "r²SCAN+rVV10 single point on a slab in our DFT code, with a search for lower electronic states, 2 runs (84 to 99 atoms): 85 to 168 s each on 16 vCPUs (AMD EPYC, Intel Xeon).", "optB88-vdW single point on a slab in our DFT code, with a search for lower electronic states, 2 runs (84 to 99 atoms): 29 to 87 s each on 16 vCPUs (AMD EPYC, Intel Xeon).", "RPBE single point on a slab in our DFT code, with a search for lower electronic states, 2 runs (84 to 99 atoms): 21 to 71 s each on 16 vCPUs (AMD EPYC, Intel Xeon).", "searches for saddles and their ends with a learned potential, and not DFT (99 atoms): 39 s on one shared H100.", "rev-vdW-DF2 force constants of an adsorbate by finite differences in our DFT code, 3 runs (99 atoms): 425 to 885 s each on 16 vCPUs (AMD EPYC, Intel Xeon)."]}